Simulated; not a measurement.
{"formula": "Ti5Mn2Ga", "space_group": "I4/mmm", "property": "relaxed structure and formation energy", "method": {"name": "r²SCAN", "program": "dft", "known_error": "On magnetic metals in our tests, it missed measured formation enthalpies by 0.08 eV per atom and volumes by 2% on average. Its competing phases and elements may have used any of our builds. Put on one zero, their energies agreed within 0.13 meV per atom in nine of ten, but about one magnetic run in fifty ended in another state."}, "notes": ["A learned potential took the relaxation's first steps, and DFT finished it. No distortion of lower symmetry was looked for, except any that an order of spins or orbitals brings, so the crystal may be unstable against one.", "The hull is built from a list of measured and predicted phases of these elements, in the same method. Most of those were relaxed by a learned potential and then loosely by DFT, which in a few left the potential's cell as it was.", "In our tests the cohesive energies of 22 transition metals missed by 0.4 eV per atom on average, and a compound carries its elements' errors in proportion.", "The states at the Fermi level are averaged over about 0.1 eV.", "A label such as Ti1 counts that element's sites, in the structure's order.", "The formation energy is relative to ω-Ti (lower in r²SCAN than its usual form), antiferromagnetic δ-Mn (lower in r²SCAN than its usual form) and α-Ga.", "Our list of phases has no other structure of this formula, so none was compared.", "r²SCAN can give a metal moments that are too large, or that the real one lacks, and can choose the wrong order."], "structure": {"cell": {"a": 4.278, "c": 13.083}, "sites": [["Ti", "2a", 0, 0, 0], ["Ti", "8g", 0, 0.5, 0.1415], ["Mn", "4e", 0, 0, 0.2476], ["Ga", "2b", 0, 0, 0.5]], "relaxed_in": "r²SCAN", "before_relaxation": {"source": "a guess, made by putting other elements into another crystal's structure, and relaxing or resizing it with learned potentials", "space_group": "I4/mmm", "cell": {"a": 4.26, "c": 13.176}, "sites": [["Ti", "2a", 0, 0, 0], ["Ti", "8g", 0, 0.5, 0.1414], ["Mn", "4e", 0, 0, 0.2473], ["Ga", "2b", 0, 0, 0.5]]}}, "values": {"formation_energy_eV_per_atom": -0.215, "energy_above_hull_meV_per_atom": 20, "cohesive_energy_eV_per_atom": 4.3, "band_gap_eV": 0.0, "states_at_fermi_level_per_eV_per_atom": 0.65, "unenhanced_sommerfeld_coefficient_mJ_per_K2_per_mol_of_atoms": 1.53, "density_g_per_cm3": 5.81, "volume_Å3_per_atom": 14.97, "magnetic_order": "ferrimagnetic", "kind_of_order_is_decided_in_this_method": true, "net_moment_μB_per_formula_unit": 3.62, "dimensions_of_bonding": 3, "is_polar": false, "nearest_neighbours_Å": {"Ti–Mn": 2.55, "Ti–Ga": 2.83, "Ti–Ti": 2.83}, "neighbours": {"Ti1": "8 Ti at 2.83 Å, 4 Ga at 3.03 Å and 2 Mn at 3.24 Å", "Ti2": "4 Mn (2 at 2.55 and 2 at 2.58 Å), 7 Ti (2 at 2.83, 1 at 2.84 and 4 at 3.03 Å) and 2 Ga at 2.83 Å", "Mn": "9 Ti (4 at 2.55, 4 at 2.58 and 1 at 3.24 Å) and 4 Mn at 3.03 Å", "Ga": "12 Ti (8 at 2.83 and 4 at 3.03 Å)"}, "shortest_distances_of_other_pairs_Å": {"Mn–Ga": 3.3}, "lowest_mixture_of_other_formulas": [{"formula": "Ti3Ga", "space_group": "P6_3/mmc", "share_of_atoms": 0.5, "formation_energy_eV_per_atom": -0.346, "structure_is_from": "the Materials Project"}, {"formula": "TiMn", "space_group": "Pm-3m", "share_of_atoms": 0.5, "formation_energy_eV_per_atom": -0.124, "structure_is_by_analogy": true}], "energy_above_that_mixture_meV_per_atom": 20}, "notes_on_the_results": {"notes": ["The relaxed crystal is itself among the listed phases, one built by analogy with a form of Ti₅Zn₂Ga."]}, "run_times": {"relaxation_and_ground_state": ["The learned potential PET-OMat, first guess at the structure, which DFT may not use (8 atoms): 10 s on 4 vCPUs (AMD EPYC).", "r²SCAN single point, 2 runs (8 atoms, spin-polarised): 1.9 min (72 k-points) and 2.7 min (400 k-points, light settings) on 4 vCPUs (AMD EPYC).", "r²SCAN relaxation, 4 runs (8 atoms, spin-polarised): from 14 s (400 k-points, 6 steps) to 28 s (288 k-points, 15 steps) on 16 vCPUs (AMD EPYC), summing to 86 s.", "r²SCAN single point, 39 runs: from 10 s (8 atoms, 400 k-points, light settings) to 59 s (8 atoms, 400 k-points, spin-polarised, light settings) on 4 vCPUs (AMD EPYC), summing to 19 min.", "r²SCAN single point, 8 runs (16 atoms, 200 k-points, spin-polarised, light settings): 13 to 19 s each on 16 vCPUs (AMD EPYC), summing to 2.0 min.", "r²SCAN single point with band energies (8 atoms, 800 k-points, bands at 172 k-points, spin-polarised): 18 s on 16 vCPUs (AMD EPYC).", "Together these used 2.6 vCPU-hours."]}}